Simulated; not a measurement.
{"formula": "Sr2Ir2Al", "space_group": "C2/c", "property": "plasma frequency and Fermi velocity", "method": {"name": "r²SCAN", "program": "The DFT code and BoltzTraP2 26.3.1", "known_error": "In our tests on 28 metals, its plasma frequencies missed the measured ones by 13% in the median and were mostly too high, most of all in the magnets Fe and FeSn, at 1.7 and 2.6 times the measured."}, "notes": ["BoltzTraP2 interpolated the bands from 690 irreducible k-points. The sums over the Fermi surface are at 300 K, without spin–orbit coupling. The plasma frequency is Drude's, unscreened. All electrons are taken to have one mean free path λ, which isn't calculated. Correlations that make electrons heavier are left out."], "structure": {"cell": {"a": 10.106, "b": 6.116, "c": 7.603, "beta": 101.06}, "sites": [["Sr", "8f", 0.1468, 0.1329, 0.1402], ["Ir", "8f", 0.1371, 0.3543, 0.509], ["Al", "4e", 0, 0.5682, 0.25]], "relaxed_in": "r²SCAN", "starting_structure": "a calculated one from the Alexandria database"}, "values": {"plasma_frequency_eV": 2.7, "rms_fermi_velocity_1e5_m_per_s": 4.02, "resistivity_times_mean_free_path_1e-16_ohm_m2": 28.5, "lowest_plasma_frequency_eV": 2.32, "highest_plasma_frequency_eV": 3.02, "resistivity_times_mean_free_path_along_best_axis_1e-16_ohm_m2": 25.6, "resistivity_times_mean_free_path_along_worst_axis_1e-16_ohm_m2": 37.1}, "ground_state": {"method": "r²SCAN", "program": "dft", "energy_above_hull_meV_per_atom": 39, "magnetic_order": "none"}, "notes_on_the_results": {"notes": ["The plasma frequency is 3.02 eV at 11° from [10−1], 2.72 along b and 2.32 at 21° from the normal to the ab plane, with a root mean square of 2.70. On their own k-mesh, these sums have 0.40 states per eV and atom at the Fermi level.", "The resistivity times λ is 37.1 × 10⁻¹⁶ Ω m² at 21° from the normal to the ab plane and 25.6 across that direction, with a harmonic mean of 28.5."]}, "run_times": {"this_property": ["r²SCAN single point with band energies, 5 runs (10 atoms, 192 k-points): from 8 s (bands at 93 k-points) to 22 s (bands at 320 k-points) on 16 vCPUs (AMD EPYC), summing to 88 s.", "BoltzTraP2, band interpolation and Boltzmann transport, 3 runs (10 atoms, 6 bands): from 3 s (93 irreducible k-points) to 6 s (690 irreducible k-points) on 4 vCPUs (AMD EPYC), summing to 12 s.", "Together these used 24 vCPU-minutes."]}}